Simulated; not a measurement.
{"formula": "Sr3O2(AsO4)", "space_group": "Cmc2_1", "property": "electronic permittivity and Born charges", "method": {"name": "HSE06 perturbation theory, with the ions held, on the structure from r²SCAN, in its magnetic order and averaged over that order's domains", "program": "dft", "known_error": "In our tests of HSE06 on 15 magnetic insulators, beside four in which it gave no value or didn't finish, the electronic permittivity was typically 6% from the measured one, and no crystal's mean error was much over 10%, except in two compounds of Eu, whose values were 20 and 51% too high."}, "notes": ["The indices and the reflectance, at normal incidence, hold well below the gap and above the vibrations, and the polarisability is by Clausius and Mossotti's relation. A single permittivity is a mean over directions, and the single index and the reflectance follow from the mean electronic permittivity. The principal indices are listed lowest first, and the birefringence is their spread.", "Tensors have x along a and y in the plane of a and b, and a Born tensor is that of the atom at its site's listed position, with a row for each direction of the field. An element's sites are numbered in the structure's order.", "The structure's stability wasn't tested in HSE06.", "The remaining notes are on the crystal's structure and ground state.", "Where the moments lie on non-metals, the gap in r²SCAN can be far narrower than a hybrid functional's.", "r²SCAN can choose the wrong magnetic order, or give one to a crystal that really has none."], "caution": "Some of these results are doubtful; see the notes after them.", "values": {"electronic_permittivity": 4.79, "refractive_index": 2.19, "principal_refractive_indices": [1.664, 1.673, 2.969], "birefringence": 1.305, "reflectance_below_the_gap": 0.139, "electronic_polarisability_Å3_per_formula_unit": 22.2, "electronic_permittivity_tensor": [[2.8, 0, 0], [0, 2.77, 0], [0, 0, 8.81]], "born_charges_e": [{"site": "Sr1", "mean": 2.36, "tensor": [[2.27, 0, 0], [0, 2.34, -0.36], [0, 0.01, 2.48]]}, {"site": "Sr2", "mean": 2.44, "tensor": [[2.57, 0.26, 0.19], [0.19, 2.36, -0.12], [0.02, 0, 2.39]]}, {"site": "As", "mean": 3.16, "tensor": [[3.02, 0, 0], [0, 3.1, -0.05], [0, 0.01, 3.36]]}, {"site": "O1", "mean": -1.79, "tensor": [[-1.43, 0, 0], [0, -1.44, 0.04], [0, 0, -2.49]]}, {"site": "O2", "mean": -1.69, "tensor": [[-1.49, 0, 0], [0, -2.1, -0.21], [0, -0.12, -1.47]]}, {"site": "O3", "mean": -1.74, "tensor": [[-1.94, 0.35, -0.24], [0.39, -1.74, 0.05], [-0.18, 0.04, -1.54]]}, {"site": "O4", "mean": -1.73, "tensor": [[-1.81, -0.05, -0.04], [-0.07, -1.57, -0.1], [-0.03, -0.07, -1.8]]}]}, "structure": {"cell": {"a": 9.915, "b": 12.426, "c": 5.418}, "sites": [["Sr", "4a", 0, 0.1035, 0], ["Sr", "8b", 0.1947, 0.3915, 0.0338], ["As", "4a", 0, 0.3057, 0.5755], ["O", "4a", 0, 0.2945, 0.2637], ["O", "4a", 0, 0.4353, 0.6765], ["O", "8b", 0.1375, 0.2453, 0.7011], ["O", "8b", 0.1619, 0.009, 0.2688]], "relaxed_in": "r²SCAN", "starting_structure": "a calculated one from the Alexandria database"}, "ground_state": {"method": "r²SCAN", "program": "dft", "energy_above_hull_meV_per_atom": 83, "magnetic_order": "antiferromagnetic"}, "notes_on_the_results": {"notes": ["Where the gap without exact exchange is narrow or closed, as it is here, HSE06's electronic permittivity can be far off.", "The remaining notes are on the crystal's structure and ground state.", "In its magnetic order, a distortion strains the crystal by up to 0.4% and shifts atoms by up to 0.08 Å, which is averaged out in the structure that is given."]}, "run_times": {"this_property": ["HSE06 single point (40 atoms, 12 k-points, spin-polarised): 1.9 min on 16 vCPUs (Intel Xeon).", "HSE06 DFPT permittivity and Born charges with their ground state (40 atoms, 12 k-points, further k-points of its own for the field's response, spin-polarised): 81 min on 32 vCPUs (Intel Xeon).", "Together these used 44 vCPU-hours."]}}